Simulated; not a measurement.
{"material": "Ta₂Ni on Ge(111)", "family": "metallic compounds on silicon and germanium", "design": {"semiconductor": "Ge", "face": "(111)", "contact": "Ta2Ni"}, "name": "Ta₂Ni on Ge(111)", "semiconductor": "Ge", "semiconductor_face": "(111)", "contact": "Ta2Ni", "contact_structure": "relaxed from COD 1524530", "contact_space_group": "I4/mcm", "spin": "none, so any magnetic order is left out", "terminating_element": null, "segregated_element": null, "method": "Periodic cells of alternating semiconductor and contact, each with two interfaces and its own orientation of the contact, which takes the strain. The learned potential PET-MAD chose each cell's endings and arrangement. Our DFT code then relaxed all but the semiconductor's middle in r²SCAN (PAW, 480 eV). A barrier joins r²SCAN's Fermi level to the bulk's HSE06 band edges through the electrostatic potential in that middle, with spin–orbit coupling in the valence edge. It and the interface energy are means of the cell's two interfaces. The interface energy is against the bulk semiconductor and the strained contact, whose strain energy is the learned potential's, at the chemical potentials given, which are in the middle of any range that is left free, and against the pure element for any added atoms. That with no reservoir has each cell at the potentials that favour it least, of those that the two crystals allow. A relaxation has settled once its forces are under 0.12 eV/Å and the next step promises under 0.03 eV, or once they are under 0.35 eV/Å and two steps have gained under 0.03 eV.", "check_against_measurements": {"summary": "This method failed its comparison with measurements on such contacts. Against published barriers of 12 compound contacts on Si and Ge, half of them sputtered nitrides and most with one reading, it was 0.30 eV off (root mean square). The difference between two contacts was 0.36 eV off, which is worse than the 0.26 eV of predicting none, and had the right sign in only 7 of 18 pairs that differ by 0.2 eV or more. Three of the nitrides, including the worst miss, had an amorphous layer at the interface, which the calculation lacks, but it fails without them too. SiGe and interface energies are unchecked. So these values are this method's, and aren't known to be a real contact's.", "properties": {}}, "known_limit": "In the comparison with measurements, six of the seven contacts on Ge whose electron barriers were calculated under 0.35 eV measure 0.49 to 0.60 eV. So a low calculated electron barrier on Ge, or a high one for holes, is probably not a real contact's.", "notes": ["every interface is clean and at 0 K; the search lets the outer 3 to 4 Å of each crystal mix, which for a reactive metal can take up most or all of the contact, as that may be only 11 Å thick", "the search is short and can miss the lowest arrangement, and the barriers have no image lowering or band bending", "the k-mesh is shifted to leave out the zone's centre, so states at a band's very edge aren't sampled; a negative barrier means that the Fermi level lies in the band, and its size is rough", "VASP supplied the band edges' small steps from the k-mesh to the true extrema, and the spin–orbit shift"], "caution": "Some of these results are doubtful; see the notes after them.", "electron_barrier_eV": 0.59, "hole_barrier_eV": 0.07, "hse06_band_gap_eV": 0.65, "interface_energy_J_per_m2": 0.56, "interface_energy_with_no_reservoir_J_per_m2": 0.65, "values_are": "means over the cells", "cells_without_a_result": 0, "barrier_standard_error_eV": 0.1, "barrier_standard_error_is": "from the 0.14 eV by which such a contact's cells usually scatter", "chemical_potentials_against_the_elements_eV": {"Ge": 0.0, "Ta": -0.19, "Ni": -0.38}, "cells": [{"contact_face": "(211)", "contact_strains_percent": [6.2, 2.1], "area_angstrom2": 83.7, "formula": "Ge91Ni27Ta48", "electron_barrier_eV": 0.67, "hole_barrier_eV": -0.02, "interface_energy_J_per_m2": 0.57, "k_mesh": [4, 4, 1], "largest_force_eV_per_angstrom": 0.108, "relaxation_settled": true, "thickest_mixed_layer_angstrom": 1.7, "contact_atoms": 75, "contact_atoms_over_3.6_angstrom_from_the_semiconductors": 47, "structure_from_the_learned_potential": {"lattice_angstrom": [[-4.013, -6.951, 0.0], [8.027, -6.951, 0.0], [-4.727, -0.317, 38.036]], "species": ["Ta", "Ta", "Ta", "Ta", "Ta", "Ta", "Ta", "Ta", "Ni", "Ni", "Ni", "Ni", "Ta", "Ta", "Ta", "Ta", "Ta", "Ta", "Ta", "Ta", "Ni", "Ni", "Ge", "Ge", "Ge", "Ge", "Ni", "Ge", "Ge", "Ge", "Ge", "Ge", "Ni", "Ge", "Ge", "Ge", "Ge", "Ge", "Ge", "Ge", "Ge", "Ge", "Ge", "Ge", "Ge", "Ge", "Ge", "Ge", "Ge", "Ge", "Ge", "Ge", "Ge", "Ge", "Ge", "Ge", "Ge", "Ge", "Ge", "Ge", "Ge", "Ge", "Ge", "Ge", "Ge", "Ge", "Ge", "Ge", "Ge", "Ge", "Ge", "Ge", "Ge", "Ge", "Ge", "Ge", "Ge", "Ge", "Ge", "Ge", "Ge", "Ge", "Ge", "Ge", "Ge", "Ge", "Ge", "Ge", "Ge", "Ge", "Ge", "Ge", "Ge", "Ge", "Ge", "Ge", "Ge", "Ge", "Ge", "Ge", "Ge", "Ge", "Ge", "Ge", "Ge", "Ge", "Ge", "Ni", "Ge", "Ge", "Ge", "Ni", "Ge", "Ge", "Ge", "Ge", "Ni", "Ge", "Ta", "Ta", "Ta", "Ta", "Ta", "Ta", "Ta", "Ta", "Ni", "Ni", "Ni", "Ni", "Ta", "Ta", "Ta", "Ta", "Ta", "Ta", "Ta", "Ta", "Ni", "Ni", "Ni", "Ni", "Ta", "Ta", "Ta", "Ta", "Ta", "Ta", "Ta", "Ta", "Ni", "Ni", "Ni", "Ni", "Ta", "Ta", "Ta", "Ta", "Ta", "Ta", "Ta", "Ta", "Ni", "Ni", "Ni", "Ni"], "cartesian_positions_angstrom": [[3.296, -8.565, -15.89], [-0.692, -5.113, -15.839], [0.017, -8.469, -15.512], [4.064, -11.948, -15.548], [5.38, -6.167, -15.49], [1.381, -2.722, -15.441], [2.086, -6.063, -15.115], [6.117, -9.546, -15.165], [1.772, -10.524, -14.928], [-2.232, -7.042, -14.874], [-0.121, -6.525, -13.728], [3.922, -9.975, -13.833], [7.587, -7.524, -13.666], [3.577, -4.093, -13.565], [4.24, -7.387, -13.344], [0.291, -3.915, -13.288], [1.607, -8.625, -13.192], [5.555, -12.007, -13.138], [6.431, -4.952, -12.889], [2.394, -1.475, -12.814], [1.895, -5.925, -12.419], [6.004, -9.328, -12.547], [-0.425, -5.99, -11.492], [3.812, -9.893, -11.514], [1.002, -10.288, -11.085], [0.138, -2.054, -11.348], [4.184, -5.566, -11.342], [5.976, -7.179, -11.322], [2.264, -3.9, -11.16], [4.388, -13.354, -11.141], [2.842, -7.51, -10.93], [-1.629, -3.848, -10.797], [0.536, -7.915, -10.921], [3.969, -6.884, -8.737], [1.92, -10.418, -8.69], [2.012, -3.549, -8.668], [0.046, -7.018, -8.75], [-0.042, -9.284, -7.769], [0.081, 0.112, -8.649], [-1.977, -3.486, -8.423], [0.06, -2.262, -7.829], [3.962, -9.235, -7.844], [6.022, -5.769, -7.829], [1.973, -5.827, -7.76], [-1.896, -5.83, -7.743], [0.0, -2.317, -5.325], [6.02, -5.793, -5.325], [0.0, -9.268, -5.325], [-2.007, -5.793, -5.325], [4.013, -9.268, -5.325], [2.007, -5.793, -5.325], [-2.007, -8.11, -4.506], [4.013, -11.585, -4.506], [2.007, -8.11, -4.506], [0.0, -4.634, -4.506], [6.02, -8.11, -4.506], [4.013, -4.634, -4.506], [-2.007, -8.11, -2.048], [4.013, -11.585, -2.048], [2.007, -8.11, -2.048], [0.0, -4.634, -2.048], [6.02, -8.11, -2.048], [4.013, -4.634, -2.048], [0.0, -6.951, -1.229], [-2.007, -3.476, -1.229], [4.013, -6.951, -1.229], [2.007, -3.476, -1.229], [0.0, 0.0, -1.229], [2.007, -10.427, -1.229], [0.0, -6.951, 1.229], [6.02, -10.427, 1.229], [4.013, -6.951, 1.229], [2.007, -3.476, 1.229], [8.027, -6.951, 1.229], [2.007, -10.427, 1.229], [2.007, -5.793, 2.048], [0.0, -2.317, 2.048], [6.02, -5.793, 2.048], [0.0, -9.268, 2.048], [-2.007, -5.793, 2.048], [4.013, -9.268, 2.048], [2.007, -5.793, 4.506], [0.0, -2.317, 4.506], [6.02, -5.793, 4.506], [0.0, -9.268, 4.506], [-2.007, -5.793, 4.506], [4.013, -9.268, 4.506], [4.013, -4.634, 5.325], [-2.007, -8.11, 5.325], [4.013, -11.585, 5.325], [2.007, -8.11, 5.325], [0.0, -4.634, 5.325], [6.02, -8.11, 5.325], [4.005, -11.597, 7.704], [6.1, -8.155, 7.78], [-0.048, -4.645, 7.745], [4.0, -4.616, 7.805], [-1.983, -8.046, 7.849], [1.964, -8.054, 7.932], [1.931, -3.464, 8.572], [2.037, -10.452, 8.578], [4.126, -6.953, 8.571], [5.97, -10.494, 8.668], [4.022, -13.851, 8.688], [-0.042, -6.852, 8.914], [5.211, -6.751, 10.834], [1.154, -3.86, 10.904], [3.712, -13.175, 10.915], [2.544, -11.14, 10.948], [-2.275, -4.709, 10.94], [1.817, -7.378, 11.388], [-0.168, -5.85, 11.237], [3.817, -9.027, 11.259], [-0.645, -8.128, 11.497], [0.352, -1.462, 11.509], [3.962, -4.591, 11.601], [1.953, -5.32, 12.612], [6.087, -8.78, 12.692], [1.478, -9.684, 13.007], [-2.416, -6.377, 13.008], [6.361, -6.057, 13.224], [-0.415, -4.021, 13.234], [2.313, -2.732, 13.292], [3.739, -7.287, 13.389], [4.374, -10.704, 13.592], [0.385, -7.125, 13.796], [0.066, -1.322, 13.869], [4.054, -4.732, 13.912], [2.182, -11.149, 14.985], [-1.84, -7.73, 15.059], [1.871, -5.176, 15.268], [5.827, -8.691, 15.29], [-1.432, -5.089, 15.535], [2.6, -8.547, 15.556], [3.894, -13.224, 15.594], [-0.102, -9.738, 15.66], [0.606, -2.707, 15.951], [4.664, -6.161, 15.979], [4.311, -10.621, 16.127], [0.297, -7.128, 16.249], [-1.584, -3.154, 17.331], [2.443, -6.622, 17.35], [2.115, -11.07, 17.542], [-1.93, -7.588, 17.57], [6.829, -7.476, 17.87], [2.824, -4.01, 17.887], [4.168, -8.677, 17.942], [0.145, -5.167, 17.946], [4.889, -12.026, 18.25], [0.898, -8.577, 18.277], [0.54, -2.562, 18.492], [4.569, -6.052, 18.505], [-1.325, -9.01, 19.633], [2.693, -12.491, 19.645], [-1.667, -3.027, 19.874], [2.36, -6.495, 19.868], [-0.95, -6.38, 20.188], [3.091, -9.89, 20.19], [0.398, -0.619, 20.273], [4.44, -4.111, 20.262], [1.126, -3.99, 20.572], [5.165, -7.469, 20.597], [0.801, -8.436, 20.79], [4.815, -11.917, 20.804], [2.953, -7.932, 21.924], [-1.074, -4.448, 21.963]]}, "structure_relaxed_in_r2scan": {"lattice_angstrom": [[-4.013, -6.951, 0.0], [8.027, -6.951, 0.0], [-4.871, -0.513, 38.12]], "species": ["Ta", "Ta", "Ta", "Ta", "Ta", "Ta", "Ta", "Ta", "Ni", "Ni", "Ni", "Ni", "Ta", "Ta", "Ta", "Ta", "Ta", "Ta", "Ta", "Ta", "Ni", "Ni", "Ge", "Ge", "Ge", "Ge", "Ni", "Ge", "Ge", "Ge", "Ge", "Ge", "Ni", "Ge", "Ge", "Ge", "Ge", "Ge", "Ge", "Ge", "Ge", "Ge", "Ge", "Ge", "Ge", "Ge", "Ge", "Ge", "Ge", "Ge", "Ge", "Ge", "Ge", "Ge", "Ge", "Ge", "Ge", "Ge", "Ge", "Ge", "Ge", "Ge", "Ge", "Ge", "Ge", "Ge", "Ge", "Ge", "Ge", "Ge", "Ge", "Ge", "Ge", "Ge", "Ge", "Ge", "Ge", "Ge", "Ge", "Ge", "Ge", "Ge", "Ge", "Ge", "Ge", "Ge", "Ge", "Ge", "Ge", "Ge", "Ge", "Ge", "Ge", "Ge", "Ge", "Ge", "Ge", "Ge", "Ge", "Ge", "Ge", "Ge", "Ge", "Ge", "Ge", "Ge", "Ge", "Ni", "Ge", "Ge", "Ge", "Ni", "Ge", "Ge", "Ge", "Ge", "Ni", "Ge", "Ta", "Ta", "Ta", "Ta", "Ta", "Ta", "Ta", "Ta", "Ni", "Ni", "Ni", "Ni", "Ta", "Ta", "Ta", "Ta", "Ta", "Ta", "Ta", "Ta", "Ni", "Ni", "Ni", "Ni", "Ta", "Ta", "Ta", "Ta", "Ta", "Ta", "Ta", "Ta", "Ni", "Ni", "Ni", "Ni", "Ta", "Ta", "Ta", "Ta", "Ta", "Ta", "Ta", "Ta", "Ni", "Ni", "Ni", "Ni"], "cartesian_positions_angstrom": [[3.338, -8.441, -15.927], [-0.647, -4.982, -15.856], [0.062, -8.344, -15.575], [4.108, -11.845, -15.598], [5.414, -6.027, -15.488], [1.415, -2.568, -15.429], [2.127, -5.922, -15.13], [6.132, -9.42, -15.169], [1.804, -10.4, -14.967], [-2.205, -6.906, -14.915], [-0.098, -6.432, -13.765], [3.941, -9.881, -13.883], [7.594, -7.414, -13.72], [3.581, -3.961, -13.588], [4.199, -7.272, -13.391], [0.27, -3.792, -13.297], [1.617, -8.537, -13.227], [5.555, -11.895, -13.148], [6.416, -4.851, -12.912], [2.381, -1.373, -12.837], [1.895, -5.82, -12.473], [5.969, -9.192, -12.552], [-0.382, -5.885, -11.505], [3.834, -9.769, -11.555], [1.037, -10.19, -11.053], [0.171, -1.94, -11.39], [4.196, -5.463, -11.414], [5.95, -7.065, -11.392], [2.344, -3.811, -11.151], [4.361, -13.207, -11.136], [2.834, -7.399, -10.913], [-1.554, -3.731, -10.821], [0.535, -7.835, -10.985], [3.956, -6.956, -8.659], [1.894, -10.422, -8.667], [2.004, -3.532, -8.66], [0.057, -7.035, -8.754], [-0.054, -9.282, -7.753], [0.062, 0.125, -8.655], [-1.98, -3.506, -8.434], [0.037, -2.254, -7.832], [3.946, -9.289, -7.83], [5.998, -5.775, -7.834], [1.964, -5.822, -7.762], [-1.889, -5.85, -7.757], [0.0, -2.317, -5.325], [6.02, -5.793, -5.325], [0.0, -9.268, -5.325], [-2.007, -5.793, -5.325], [4.013, -9.268, -5.325], [2.007, -5.793, -5.325], [-2.007, -8.11, -4.506], [4.013, -11.585, -4.506], [2.007, -8.11, -4.506], [0.0, -4.634, -4.506], [6.02, -8.11, -4.506], [4.013, -4.634, -4.506], [-2.007, -8.11, -2.048], [4.013, -11.585, -2.048], [2.007, -8.11, -2.048], [0.0, -4.634, -2.048], [6.02, -8.11, -2.048], [4.013, -4.634, -2.048], [0.0, -6.951, -1.229], [-2.007, -3.476, -1.229], [4.013, -6.951, -1.229], [2.007, -3.476, -1.229], [0.0, 0.0, -1.229], [2.007, -10.427, -1.229], [0.0, -6.951, 1.229], [6.02, -10.427, 1.229], [4.013, -6.951, 1.229], [2.007, -3.476, 1.229], [8.027, -6.951, 1.229], [2.007, -10.427, 1.229], [2.007, -5.793, 2.048], [0.0, -2.317, 2.048], [6.02, -5.793, 2.048], [0.0, -9.268, 2.048], [-2.007, -5.793, 2.048], [4.013, -9.268, 2.048], [2.007, -5.793, 4.506], [0.0, -2.317, 4.506], [6.02, -5.793, 4.506], [0.0, -9.268, 4.506], [-2.007, -5.793, 4.506], [4.013, -9.268, 4.506], [4.013, -4.634, 5.325], [-2.007, -8.11, 5.325], [4.013, -11.585, 5.325], [2.007, -8.11, 5.325], [0.0, -4.634, 5.325], [6.02, -8.11, 5.325], [4.019, -11.6, 7.698], [6.129, -8.148, 7.783], [-0.047, -4.647, 7.753], [3.999, -4.61, 7.8], [-1.981, -8.031, 7.867], [2.005, -8.043, 7.923], [1.93, -3.456, 8.565], [2.042, -10.44, 8.515], [4.164, -6.938, 8.562], [5.969, -10.484, 8.659], [4.026, -13.825, 8.725], [-0.004, -6.855, 8.896], [5.333, -6.811, 10.836], [1.139, -3.855, 10.887], [3.779, -13.091, 11.003], [2.486, -11.115, 10.878], [-2.242, -4.665, 10.951], [1.784, -7.324, 11.477], [-0.161, -5.869, 11.254], [3.698, -8.966, 11.271], [-0.685, -8.148, 11.52], [0.462, -1.439, 11.55], [4.033, -4.671, 11.692], [1.97, -5.252, 12.634], [6.041, -8.755, 12.711], [1.435, -9.636, 13.013], [-2.364, -6.337, 13.046], [6.326, -6.006, 13.277], [-0.422, -3.945, 13.187], [2.357, -2.71, 13.386], [3.752, -7.252, 13.432], [4.314, -10.65, 13.56], [0.38, -7.07, 13.831], [0.052, -1.282, 13.905], [4.007, -4.691, 14.0], [2.153, -11.101, 15.009], [-1.857, -7.672, 15.099], [1.831, -5.118, 15.306], [5.801, -8.676, 15.321], [-1.468, -5.016, 15.52], [2.57, -8.518, 15.557], [3.839, -13.172, 15.624], [-0.122, -9.688, 15.739], [0.584, -2.629, 15.984], [4.621, -6.131, 16.01], [4.267, -10.595, 16.148], [0.244, -7.081, 16.276], [-1.636, -3.146, 17.356], [2.385, -6.608, 17.37], [2.065, -11.07, 17.6], [-1.962, -7.574, 17.647], [6.794, -7.486, 17.889], [2.787, -4.025, 17.926], [4.103, -8.692, 17.989], [0.061, -5.158, 17.992], [4.811, -12.006, 18.297], [0.829, -8.545, 18.323], [0.473, -2.559, 18.525], [4.505, -6.054, 18.542], [-1.399, -9.049, 19.682], [2.618, -12.522, 19.698], [-1.743, -3.087, 19.91], [2.292, -6.544, 19.908], [-1.01, -6.407, 20.218], [3.036, -9.922, 20.224], [0.317, -0.632, 20.328], [4.361, -4.139, 20.325], [1.026, -4.023, 20.596], [5.079, -7.499, 20.609], [0.716, -8.475, 20.852], [4.728, -11.954, 20.865], [2.857, -7.991, 21.964], [-1.181, -4.507, 22.017]]}}, {"contact_face": "(211)", "contact_strains_percent": [6.2, 2.1], "area_angstrom2": 83.7, "formula": "Ge91Ni26Ta48", "electron_barrier_eV": 0.5, "hole_barrier_eV": 0.15, "interface_energy_J_per_m2": 0.55, "rough_electron_barriers_at_the_semiconductors_upper_and_lower_faces_from_the_field_in_its_middle_eV": [0.56, 0.44], "depth_of_the_deepest_atom_whose_bonding_differs_from_the_bulks_angstrom": 4.0, "k_mesh": [4, 4, 1], "largest_force_eV_per_angstrom": 0.112, "relaxation_settled": true, "thickest_mixed_layer_angstrom": 2.4, "contact_atoms": 74, "contact_atoms_over_3.6_angstrom_from_the_semiconductors": 45, "structure_from_the_learned_potential": {"lattice_angstrom": [[-4.013, -6.951, 0.0], [8.027, -6.951, 0.0], [-2.124, 3.594, 37.719]], "species": ["Ta", "Ta", "Ta", "Ta", "Ta", "Ta", "Ta", "Ta", "Ni", "Ni", "Ni", "Ni", "Ta", "Ta", "Ta", "Ta", "Ge", "Ta", "Ta", "Ta", "Ni", "Ni", "Ge", "Ge", "Ge", "Ge", "Ge", "Ni", "Ge", "Ge", "Ge", "Ge", "Ta", "Ge", "Ge", "Ge", "Ge", "Ge", "Ge", "Ge", "Ge", "Ge", "Ge", "Ge", "Ge", "Ge", "Ge", "Ge", "Ge", "Ge", "Ge", "Ge", "Ge", "Ge", "Ge", "Ge", "Ge", "Ge", "Ge", "Ge", "Ge", "Ge", "Ge", "Ge", "Ge", "Ge", "Ge", "Ge", "Ge", "Ge", "Ge", "Ge", "Ge", "Ge", "Ge", "Ge", "Ge", "Ge", "Ge", "Ge", "Ge", "Ge", "Ge", "Ge", "Ge", "Ge", "Ge", "Ge", "Ge", "Ge", "Ge", "Ge", "Ge", "Ge", "Ge", "Ge", "Ge", "Ge", "Ge", "Ge", "Ge", "Ge", "Ge", "Ge", "Ge", "Ge", "Ge", "Ge", "Ge", "Ge", "Ge", "Ge", "Ni", "Ge", "Ge", "Ni", "Ni", "Ta", "Ta", "Ta", "Ta", "Ta", "Ta", "Ta", "Ta", "Ni", "Ni", "Ni", "Ni", "Ta", "Ta", "Ta", "Ta", "Ta", "Ta", "Ta", "Ta", "Ni", "Ni", "Ni", "Ni", "Ta", "Ta", "Ta", "Ta", "Ta", "Ta", "Ta", "Ta", "Ni", "Ni", "Ni", "Ni", "Ta", "Ta", "Ta", "Ta", "Ta", "Ta", "Ta", "Ta", "Ni", "Ni", "Ni", "Ni"], "cartesian_positions_angstrom": [[5.553, -6.064, -15.773], [1.577, -2.567, -15.746], [0.792, -9.628, -15.468], [-3.177, -6.158, -15.457], [3.515, -8.381, -15.441], [-0.506, -4.94, -15.334], [6.79, -8.569, -15.055], [2.768, -5.087, -14.97], [3.091, -11.084, -14.846], [-0.916, -7.564, -14.785], [0.97, -1.151, -13.647], [5.026, -4.61, -13.655], [5.206, -10.491, -13.5], [1.263, -7.086, -13.434], [0.604, -3.67, -13.186], [4.546, -7.261, -13.166], [2.604, -9.538, -13.149], [3.236, -13.134, -13.152], [-0.625, -9.483, -13.037], [-1.59, -6.134, -12.752], [6.835, -8.729, -12.398], [2.93, -5.146, -12.331], [5.078, -4.674, -11.343], [0.905, -1.063, -11.284], [4.389, -11.817, -11.211], [-1.345, -3.797, -11.158], [0.71, -5.447, -11.187], [1.658, -9.226, -11.059], [2.854, -7.092, -11.017], [-0.252, -7.795, -10.942], [2.168, -3.385, -10.834], [6.075, -7.178, -10.826], [4.351, -9.214, -10.703], [1.996, -10.33, -8.922], [3.971, -13.908, -8.866], [3.987, -6.928, -8.665], [-1.852, -3.465, -8.68], [-0.116, -7.03, -8.556], [2.044, -3.508, -8.417], [6.04, -5.698, -7.861], [4.031, -9.274, -7.854], [-2.099, -5.781, -7.828], [1.937, -5.873, -7.766], [0.044, -2.228, -7.757], [0.069, -9.31, -7.72], [0.0, -2.317, -5.325], [6.02, -5.793, -5.325], [0.0, -9.268, -5.325], [-2.007, -5.793, -5.325], [4.013, -9.268, -5.325], [2.007, -5.793, -5.325], [-2.007, -8.11, -4.506], [4.013, -11.585, -4.506], [2.007, -8.11, -4.506], [0.0, -4.634, -4.506], [6.02, -8.11, -4.506], [4.013, -4.634, -4.506], [-2.007, -8.11, -2.048], [4.013, -11.585, -2.048], [2.007, -8.11, -2.048], [0.0, -4.634, -2.048], [6.02, -8.11, -2.048], [4.013, -4.634, -2.048], [0.0, -6.951, -1.229], [-2.007, -3.476, -1.229], [4.013, -6.951, -1.229], [2.007, -3.476, -1.229], [0.0, 0.0, -1.229], [2.007, -10.427, -1.229], [0.0, -6.951, 1.229], [6.02, -10.427, 1.229], [4.013, -6.951, 1.229], [2.007, -3.476, 1.229], [8.027, -6.951, 1.229], [2.007, -10.427, 1.229], [2.007, -5.793, 2.048], [0.0, -2.317, 2.048], [6.02, -5.793, 2.048], [0.0, -9.268, 2.048], [-2.007, -5.793, 2.048], [4.013, -9.268, 2.048], [2.007, -5.793, 4.506], [0.0, -2.317, 4.506], [6.02, -5.793, 4.506], [0.0, -9.268, 4.506], [-2.007, -5.793, 4.506], [4.013, -9.268, 4.506], [4.013, -4.634, 5.325], [-2.007, -8.11, 5.325], [4.013, -11.585, 5.325], [2.007, -8.11, 5.325], [0.0, -4.634, 5.325], [6.02, -8.11, 5.325], [5.978, -8.08, 7.744], [2.024, -8.108, 7.751], [-2.066, -8.042, 7.805], [3.997, -11.529, 7.781], [4.049, -4.617, 7.83], [0.022, -6.966, 8.54], [7.911, -6.887, 8.627], [2.079, -3.384, 8.672], [4.009, -6.962, 8.659], [2.019, -10.382, 8.703], [0.015, -4.583, 7.895], [5.997, -10.358, 8.709], [0.608, -7.554, 10.843], [4.981, -11.083, 10.909], [7.171, -6.947, 11.029], [4.354, -7.439, 11.082], [2.536, -2.961, 11.106], [2.216, -5.595, 11.2], [0.066, -3.779, 11.191], [6.315, -9.15, 11.228], [2.116, -10.485, 11.244], [-2.037, -6.571, 11.322], [4.041, -9.459, 12.331], [0.056, -5.895, 12.444], [0.546, -1.568, 12.798], [4.442, -5.065, 12.771], [3.672, -12.147, 13.004], [-0.324, -8.609, 13.075], [2.372, -7.494, 13.125], [-1.668, -3.972, 13.269], [5.714, -7.631, 13.436], [1.652, -4.136, 13.564], [1.965, -10.054, 13.562], [-2.01, -6.559, 13.692], [3.888, -3.64, 14.776], [7.896, -7.105, 14.8], [4.193, -9.604, 14.993], [0.181, -6.148, 15.05], [3.48, -6.287, 15.312], [-0.534, -2.75, 15.388], [2.141, -12.021, 15.383], [-1.856, -8.529, 15.442], [1.423, -8.661, 15.72], [-2.633, -5.156, 15.772], [1.755, -4.211, 16.004], [5.756, -7.679, 15.954], [-0.398, -4.713, 17.133], [3.619, -8.199, 17.108], [3.968, -3.745, 17.325], [-0.07, -0.264, 17.341], [-0.778, -7.332, 17.668], [3.225, -10.812, 17.639], [1.893, -6.171, 17.715], [5.882, -9.615, 17.742], [1.157, -2.764, 18.054], [5.166, -6.255, 18.038], [-2.526, -5.287, 18.288], [1.495, -8.776, 18.268], [3.36, -12.756, 19.426], [-0.65, -9.28, 19.42], [-0.322, -4.832, 19.654], [3.707, -8.323, 19.648], [6.977, -8.425, 19.998], [2.995, -4.953, 19.946], [-2.41, -7.24, 20.044], [1.635, -10.722, 20.039], [4.913, -10.825, 20.383], [0.906, -7.353, 20.349], [5.255, -6.386, 20.581], [1.222, -2.883, 20.578], [3.103, -6.895, 21.716], [-0.916, -3.406, 21.77]]}, "structure_relaxed_in_r2scan": {"lattice_angstrom": [[-4.013, -6.951, 0.0], [8.027, -6.951, 0.0], [-2.024, 3.678, 37.795]], "species": ["Ta", "Ta", "Ta", "Ta", "Ta", "Ta", "Ta", "Ta", "Ni", "Ni", "Ni", "Ni", "Ta", "Ta", "Ta", "Ta", "Ge", "Ta", "Ta", "Ta", "Ni", "Ni", "Ge", "Ge", "Ge", "Ge", "Ge", "Ni", "Ge", "Ge", "Ge", "Ge", "Ta", "Ge", "Ge", "Ge", "Ge", "Ge", "Ge", "Ge", "Ge", "Ge", "Ge", "Ge", "Ge", "Ge", "Ge", "Ge", "Ge", "Ge", "Ge", "Ge", "Ge", "Ge", "Ge", "Ge", "Ge", "Ge", "Ge", "Ge", "Ge", "Ge", "Ge", "Ge", "Ge", "Ge", "Ge", "Ge", "Ge", "Ge", "Ge", "Ge", "Ge", "Ge", "Ge", "Ge", "Ge", "Ge", "Ge", "Ge", "Ge", "Ge", "Ge", "Ge", "Ge", "Ge", "Ge", "Ge", "Ge", "Ge", "Ge", "Ge", "Ge", "Ge", "Ge", "Ge", "Ge", "Ge", "Ge", "Ge", "Ge", "Ge", "Ge", "Ge", "Ge", "Ge", "Ge", "Ge", "Ge", "Ge", "Ge", "Ge", "Ni", "Ge", "Ge", "Ni", "Ni", "Ta", "Ta", "Ta", "Ta", "Ta", "Ta", "Ta", "Ta", "Ni", "Ni", "Ni", "Ni", "Ta", "Ta", "Ta", "Ta", "Ta", "Ta", "Ta", "Ta", "Ni", "Ni", "Ni", "Ni", "Ta", "Ta", "Ta", "Ta", "Ta", "Ta", "Ta", "Ta", "Ni", "Ni", "Ni", "Ni", "Ta", "Ta", "Ta", "Ta", "Ta", "Ta", "Ta", "Ta", "Ni", "Ni", "Ni", "Ni"], "cartesian_positions_angstrom": [[5.509, -5.976, -15.776], [1.549, -2.499, -15.757], [0.783, -9.555, -15.503], [-3.184, -6.08, -15.499], [3.524, -8.345, -15.425], [-0.493, -4.916, -15.332], [6.75, -8.496, -15.066], [2.746, -5.023, -14.975], [3.079, -11.024, -14.886], [-0.93, -7.492, -14.801], [0.953, -1.08, -13.689], [5.026, -4.533, -13.666], [5.237, -10.434, -13.499], [1.249, -7.043, -13.458], [0.657, -3.635, -13.208], [4.593, -7.186, -13.181], [2.694, -9.504, -13.108], [3.246, -13.06, -13.192], [-0.671, -9.405, -13.069], [-1.57, -6.065, -12.75], [6.888, -8.672, -12.435], [2.938, -5.182, -12.378], [4.993, -4.671, -11.338], [0.877, -0.909, -11.278], [4.392, -11.803, -11.212], [-1.339, -3.73, -11.187], [0.707, -5.394, -11.215], [1.605, -9.239, -11.098], [2.832, -7.134, -11.033], [-0.239, -7.752, -10.926], [2.275, -3.394, -10.862], [6.09, -7.109, -10.822], [4.38, -9.173, -10.7], [2.024, -10.34, -8.974], [3.914, -13.904, -8.816], [3.993, -6.936, -8.657], [-1.88, -3.489, -8.696], [-0.131, -7.056, -8.537], [2.056, -3.498, -8.448], [6.017, -5.679, -7.839], [4.03, -9.272, -7.84], [-2.117, -5.802, -7.826], [1.918, -5.87, -7.78], [0.033, -2.249, -7.774], [0.1, -9.333, -7.72], [0.0, -2.317, -5.325], [6.02, -5.793, -5.325], [0.0, -9.268, -5.325], [-2.007, -5.793, -5.325], [4.013, -9.268, -5.325], [2.007, -5.793, -5.325], [-2.007, -8.11, -4.506], [4.013, -11.585, -4.506], [2.007, -8.11, -4.506], [0.0, -4.634, -4.506], [6.02, -8.11, -4.506], [4.013, -4.634, -4.506], [-2.007, -8.11, -2.048], [4.013, -11.585, -2.048], [2.007, -8.11, -2.048], [0.0, -4.634, -2.048], [6.02, -8.11, -2.048], [4.013, -4.634, -2.048], [0.0, -6.951, -1.229], [-2.007, -3.476, -1.229], [4.013, -6.951, -1.229], [2.007, -3.476, -1.229], [0.0, 0.0, -1.229], [2.007, -10.427, -1.229], [0.0, -6.951, 1.229], [6.02, -10.427, 1.229], [4.013, -6.951, 1.229], [2.007, -3.476, 1.229], [8.027, -6.951, 1.229], [2.007, -10.427, 1.229], [2.007, -5.793, 2.048], [0.0, -2.317, 2.048], [6.02, -5.793, 2.048], [0.0, -9.268, 2.048], [-2.007, -5.793, 2.048], [4.013, -9.268, 2.048], [2.007, -5.793, 4.506], [0.0, -2.317, 4.506], [6.02, -5.793, 4.506], [0.0, -9.268, 4.506], [-2.007, -5.793, 4.506], [4.013, -9.268, 4.506], [4.013, -4.634, 5.325], [-2.007, -8.11, 5.325], [4.013, -11.585, 5.325], [2.007, -8.11, 5.325], [0.0, -4.634, 5.325], [6.02, -8.11, 5.325], [5.982, -8.126, 7.751], [2.031, -8.148, 7.753], [-2.062, -8.06, 7.802], [3.967, -11.574, 7.76], [4.028, -4.647, 7.834], [0.034, -7.001, 8.546], [7.913, -6.916, 8.625], [2.071, -3.396, 8.679], [4.013, -6.995, 8.667], [2.001, -10.42, 8.705], [0.025, -4.618, 7.892], [5.966, -10.436, 8.664], [0.621, -7.479, 10.868], [4.979, -11.036, 10.921], [7.196, -6.906, 11.027], [4.402, -7.423, 11.102], [2.521, -2.923, 11.112], [2.27, -5.586, 11.234], [0.046, -3.733, 11.334], [6.326, -9.11, 11.313], [2.178, -10.435, 11.236], [-2.074, -6.502, 11.409], [4.035, -9.415, 12.395], [0.005, -5.834, 12.488], [0.533, -1.54, 12.853], [4.459, -5.032, 12.779], [3.679, -12.127, 13.046], [-0.365, -8.541, 13.078], [2.332, -7.466, 13.141], [-1.73, -3.949, 13.336], [5.74, -7.591, 13.469], [1.687, -4.137, 13.618], [1.965, -10.022, 13.6], [-2.011, -6.534, 13.766], [3.9, -3.584, 14.813], [7.912, -7.056, 14.859], [4.221, -9.561, 15.02], [0.196, -6.13, 15.071], [3.494, -6.214, 15.301], [-0.523, -2.678, 15.407], [2.157, -11.984, 15.434], [-1.843, -8.515, 15.508], [1.459, -8.632, 15.736], [-2.606, -5.128, 15.838], [1.78, -4.164, 16.042], [5.778, -7.628, 15.988], [-0.352, -4.652, 17.166], [3.661, -8.125, 17.14], [4.002, -3.674, 17.39], [-0.037, -0.2, 17.422], [-0.741, -7.256, 17.706], [3.255, -10.718, 17.662], [1.962, -6.113, 17.764], [5.931, -9.532, 17.796], [1.216, -2.714, 18.107], [5.225, -6.205, 18.086], [-2.473, -5.219, 18.341], [1.542, -8.708, 18.303], [3.42, -12.654, 19.481], [-0.586, -9.185, 19.483], [-0.264, -4.715, 19.704], [3.759, -8.198, 19.692], [7.02, -8.317, 20.029], [3.027, -4.846, 19.982], [-2.326, -7.153, 20.124], [1.718, -10.631, 20.098], [4.98, -10.725, 20.403], [0.99, -7.24, 20.384], [5.32, -6.263, 20.646], [1.28, -2.77, 20.647], [3.198, -6.758, 21.783], [-0.83, -3.287, 21.826]]}}], "notes_on_the_results": {"notes": ["at hole barriers under 0.02 eV the Fermi level is inside r²SCAN's own valence band, whose holes may hold the barrier up", "in all of its cells the two crystals have mixed, so the interface isn't abrupt: the barrier there is that of the mixed layer found, and not of the contact's own crystal and face, and the interface energy includes the heat of that reaction, as far as this thin cell and short search let it go", "the search could add or remove atoms at the chemical potentials given, as if from a reservoir, and the interface energy includes what that gained; had the two crystals been their only source, with pure elements left over, the same cells would give 0.65 J/m², or less if those elements reacted in turn"]}, "run_times": ["structure search with the learned potential PET-MAD, 4 runs (165 to 181 atoms): 533 to 725 s each on 16 vCPUs (Intel Xeon).", "r²SCAN relaxation in our DFT code, 2 runs (165 to 166 atoms): 399 to 612 s each on 16 vCPUs (AMD EPYC, Intel Xeon).", "r²SCAN single point in our DFT code (166 atoms): 601 s on 60 vCPUs (AMD EPYC).", "r²SCAN single point in our DFT code (165 atoms): 248 s on 60 vCPUs (AMD EPYC)."]}